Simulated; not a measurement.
{"formula": "Ga2Al3O8", "space_group": "C2/m", "property": "phonon spectrum", "method": {"name": "harmonic phonons by finite displacements in r²SCAN", "program": "The DFT code for the forces and phonopy 4.13 for the interpolation, with our own scripts for the force constants and sums", "known_error": "In our tests on crystals that r²SCAN makes magnetic metals, the highest optical frequency at Γ, without any longitudinal shift, was typically 4% from the measured one and at worst 19% (12 crystals), but it gave a stable ferromagnet (hcp Co) a large imaginary mode in two programs."}, "notes": ["The force constants are from frozen waves at 9 distinct wavevectors, on a superlattice that is at least 11 Å across.", "The electrons are smeared by 0.15 eV, which weakens any anomaly that comes from the Fermi surface.", "The sums over the modes are given whether or not the crystal survives to each temperature, and leave out anharmonicity, thermal expansion, the electrons' part and the spins' part.", "The k-points can move a metal's low modes far: in our tests a denser mesh raised one by half in one metal, and made a large imaginary one real in another.", "The spectrum is that of this magnetic state, and weak moments that the real metal lacks could hide an instability.", "An instability that the Fermi surface causes between the calculated wavevectors could be missed, as could a weak one to a uniform strain.", "The Debye temperature is that of a Debye spectrum with the same mean frequency, and can lie far from the usual one, which rests on the sound waves.", "The dispersion's lines are in the reciprocal axes of the conventional cell, and run from Γ up to the wave that doubles the primitive cell. A point with * is interpolated, which is least sure for the lowest branches, and can make a real mode imaginary.", "Wavevectors q are in the reciprocal axes of the conventional cell.", "The remaining notes are on the crystal's structure and ground state.", "r²SCAN can give a metal moments that are too large, or that the real one lacks, and can choose the wrong order."], "caution": "Some of these results are doubtful; see the notes after them.", "structure": {"cell": {"a": 9.738, "b": 5.708, "c": 4.899, "beta": 111.75}, "sites": [["Ga", "4i", 0.3152, 0, 0.8567], ["Al", "2a", 0, 0, 0], ["Al", "4h", 0, 0.2595, 0.5], ["O", "4i", 0.1103, 0, 0.7439], ["O", "4i", 0.3874, 0, 0.2647], ["O", "8j", 0.1095, 0.2364, 0.2554]], "relaxed_in": "r²SCAN", "starting_structure": "a calculated one from the Alexandria database"}, "values": {"has_imaginary_modes": false, "highest_frequency_cm-1": 786, "optical_frequencies_at_gamma_cm-1": [153, 165, 209, 225, 226, 236, 238, 249, 282, 307, 324, 336, 390, 424, 425, 434, 464, 464, 471, 475, 505, 510, 526, 537, 561, 577, 583, 585, 619, 640, 651, 680, 680, 739, 770, 785], "frequencies_at_zone_boundary_cm-1": {"q = (1, 0, 0)": [75, 85, 154, 168, 201, 218, 224, 227, 231, 252, 263, 316, 330, 339, 343, 392, 406, 408, 424, 433, 439, 472, 475, 500, 501, 507, 543, 550, 562, 570, 574, 626, 666, 673, 676, 711, 748, 755, 777], "q = (1, 0, 1/2)": [117, 151, 155, 169, 193, 194, 217, 224, 240, 263, 264, 310, 321, 328, 337, 378, 415, 416, 419, 422, 436, 456, 486, 494, 504, 528, 537, 561, 575, 588, 593, 621, 657, 676, 679, 681, 749, 754, 779], "q = (1/2, 1/2, 0)": [123, 136, 149, 158, 178, 201, 212, 226, 246, 289, 294, 297, 315, 324, 342, 402, 404, 418, 425, 429, 453, 471, 475, 483, 502, 534, 548, 551, 570, 572, 599, 623, 629, 649, 701, 711, 739, 757, 763], "q = (0, 0, 1/2)": [129, 137, 142, 151, 156, 164, 217, 235, 240, 251, 259, 304, 319, 322, 335, 371, 396, 408, 431, 436, 437, 439, 465, 492, 508, 539, 541, 573, 581, 582, 592, 612, 646, 647, 676, 691, 744, 774, 778], "q = (1/2, 1/2, 1/2)": [143, 153, 159, 161, 177, 185, 207, 243, 256, 267, 269, 282, 315, 349, 369, 393, 404, 416, 437, 439, 448, 462, 464, 473, 504, 517, 531, 546, 559, 585, 608, 620, 629, 664, 690, 722, 735, 758, 763]}, "dispersion_cm-1": {"(ζ, 0, 0)": {"ζ = 0": [0, 0, 0, 153, 165, 209, 225, 226, 236, 238, 249, 282, 307, 324, 336, 390, 424, 425, 434, 464, 464, 471, 475, 505, 510, 526, 537, 561, 577, 583, 585, 619, 640, 651, 679, 680, 739, 770, 785], "ζ = 1/2*": [57, 58, 146, 160, 163, 204, 217, 233, 239, 247, 248, 298, 315, 331, 348, 394, 414, 428, 428, 449, 450, 468, 474, 505, 509, 509, 539, 556, 569, 577, 579, 628, 652, 676, 678, 679, 742, 764, 784], "ζ = 1": [75, 85, 154, 168, 201, 218, 224, 227, 231, 252, 263, 316, 330, 339, 343, 392, 406, 408, 424, 433, 439, 472, 475, 500, 501, 507, 543, 550, 562, 570, 574, 626, 666, 673, 676, 711, 748, 755, 777]}, "(0, ζ, 0)": {"ζ = 0": [0, 0, 0, 153, 165, 209, 225, 226, 236, 238, 249, 282, 307, 324, 336, 390, 424, 425, 434, 464, 464, 471, 475, 505, 510, 526, 537, 561, 577, 583, 585, 619, 640, 651, 679, 680, 739, 770, 785], "ζ = 1/2*": [112, 139, 159, 163, 182, 191, 219, 219, 252, 281, 286, 307, 315, 320, 343, 399, 406, 417, 429, 432, 457, 463, 477, 487, 495, 532, 547, 554, 570, 573, 600, 614, 636, 648, 702, 711, 745, 749, 766], "ζ = 1": [75, 85, 154, 168, 201, 218, 224, 227, 231, 252, 263, 316, 330, 339, 343, 392, 406, 408, 424, 433, 439, 472, 475, 500, 501, 507, 543, 550, 562, 570, 574, 626, 666, 673, 676, 711, 748, 755, 777]}, "(0, 0, ζ)": {"ζ = 0": [0, 0, 0, 153, 165, 209, 225, 226, 236, 238, 249, 282, 307, 324, 336, 390, 424, 425, 434, 464, 464, 471, 475, 505, 510, 526, 537, 561, 577, 583, 585, 619, 640, 651, 679, 680, 739, 770, 785], "ζ = 1/4": [73, 83, 129, 158, 166, 191, 207, 237, 242, 254, 260, 271, 296, 319, 334, 402, 413, 433, 433, 437, 446, 450, 466, 498, 515, 528, 547, 566, 580, 580, 591, 616, 644, 651, 677, 686, 734, 775, 782], "ζ = 1/2": [129, 137, 142, 151, 156, 164, 217, 235, 240, 251, 259, 304, 319, 322, 335, 371, 396, 408, 431, 436, 437, 439, 465, 492, 508, 539, 541, 573, 581, 582, 592, 612, 646, 647, 676, 691, 744, 774, 778]}}, "density_of_states": {"bin_width_cm-1": 40, "percent_of_modes": [0, 1, 2, 6, 6, 6, 7, 6, 5, 3, 10, 8, 6, 6, 7, 5, 4, 5, 4, 4]}, "mean_frequency_cm-1": 432, "mean_frequency_by_element_cm-1": {"Ga": 230, "Al": 387, "O": 499}, "debye_temperature_of_the_mean_frequency_K": 828, "widest_gap_cm-1": 11, "branch_groups": [{"branches": 36, "range_cm-1": [0, 722], "kinetic_energy_percent": {"O": 59, "Al": 25, "Ga": 16}}, {"branches": 3, "range_cm-1": [733, 786], "kinetic_energy_percent": {"O": 95}}], "zero_point_energy_meV_per_atom": 80.3, "vibrational_free_energy_meV_per_atom": {"50 K": 80, "100 K": 80, "200 K": 74, "298 K": 63, "600 K": -6, "1000 K": -150}, "vibrational_entropy_J_per_K_mol_atoms": {"50 K": 0.4, "100 K": 2.3, "200 K": 8.2, "298 K": 14.2, "600 K": 28.4, "1000 K": 40.4}, "isochoric_heat_capacity_J_per_K_mol_atoms": {"50 K": 1.2, "100 K": 5.0, "200 K": 12.5, "298 K": 17.3, "600 K": 22.5, "1000 K": 24.0}, "isochoric_specific_heat_at_298_K_J_per_g_K": 0.647, "mean_on_site_force_constant_N_per_m": {"Ga": 300, "Al": 270, "O": 263}, "rms_displacement_along_one_axis_at_298_K_Å": {"Ga": 0.063, "Al": 0.063, "O": 0.069}, "rms_displacement_along_one_axis_at_0_K_Å": {"Ga": 0.037, "Al": 0.044, "O": 0.051}, "rms_displacement_by_axis_at_298_K_Å": {"Ga": {"a": 0.057, "b": 0.064, "c": 0.067}, "Al": {"a": 0.068, "b": 0.06, "c": 0.059}, "O": {"a": 0.072, "b": 0.066, "c": 0.067}}}, "ground_state": {"method": "r²SCAN", "program": "dft", "energy_above_hull_meV_per_atom": 94, "magnetic_order": "ferromagnetic"}, "notes_on_the_results": {"notes": ["The zone's boundary is listed only where a wave doubles the cell. The softest mode there has 41% of its kinetic energy on Ga, 36% on O and 23% on Al, and moves the atoms mostly along c.", "It's calculated as a metal, without LO–TO splitting, so if the real crystal has a gap, the top of each band of modes may be too low.", "The forces are those of its calculated ferromagnetic order at 0 K.", "The remaining notes are on the crystal's structure and ground state.", "The crystal's carriers and moments are those of holes in its anions' p bands. A functional without exact exchange spreads such holes too far, and so can a hybrid on the same symmetric structure. A real crystal would probably trap them, on single anions or in bonds between two, and not be a magnetic metal."]}, "run_times": {"this_property": ["r²SCAN single point, 150 runs (spin-polarised): from 25 s (13 atoms, 960 k-points) to 7.2 min (52 atoms, 240 k-points) on 16 vCPUs, summing to 5.7 h.", "phonopy, phonon spectrum and thermal properties from given force constants (13 atoms): 3 s on 4 vCPUs (AMD EPYC).", "phonopy, phonon density of states from given force constants (13 atoms): 2 s on 4 vCPUs (AMD EPYC).", "phonopy, phonon dispersion from given force constants (13 atoms): 1 s on 4 vCPUs (AMD EPYC).", "Together these used 92 vCPU-hours."]}}